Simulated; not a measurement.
{"fragment": "Al(CH3)2", "formula": "AlC2H6", "face": "Ru(0001)", "about": "Part of a network of reactions for the thermal atomic layer deposition of Ru on itself. The slab was cut from the crystal at rev-vdW-DF2's lattice (a = 2.711, c = 4.276 Å), and is 6.4 Å thick, with its lowest 50% of atoms held. In rev-vdW-DF2's tests of this slab with Cl, CO and an adatom, a finer k-mesh than the energies' moved an energy of adsorption by up to 0.01 eV (0.5%), a wider cell (where the site was the same) by 0.01 eV (0.6%), and more held layers by 0.07 eV (3.3%), where the percentages are of those energies' mean size.", "method": "Plane-wave PAW DFT. rev-vdW-DF2 made the structures and vibrations, from starts that learned potentials proposed, and r²SCAN+rVV10, optB88-vdW and RPBE are single points on those structures. optB88-vdW is close kin to rev-vdW-DF2, so their agreement shows little, and RPBE has no dispersion, so it binds large fragments too weakly. A star marks what is adsorbed. Each fragment is alone in its cell on a clean face, where a film that grows is crowded and rough. Energies are electronic, with no zero-point energy unless they say so. The slab is Ru64, with its lowest 32 atoms held, in a cell of 1.02 nm² by 25 Å, with a dipole correction. Its k-mesh is 2×2 shifted for structures and 3×3 shifted for energies, which are extrapolated from a Gaussian smearing of 0.2 eV. Each energy had a search for lower electronic states. rev-vdW-DF2's also tested for a magnet, and the other methods have spin only where it found one. Free molecules and solids were relaxed in rev-vdW-DF2 too, in cells and meshes of their own, and each method has one cutoff for them and the slab. Atoms count as bonded within 1.22 times the sum of their covalent radii plus 0.1 Å, and hollows of different stacking aren't told apart. Wavenumbers are with the slab held still, so by the reduced mass the stretch of a bond to one of its atoms is too low, by up to about half where that atom is much the lighter.", "search": "The learned potential PET-MAD relaxed 112 starts, which were made by docking it at random sites. It then tried 64 changes to the lowest. Another learned potential relaxed 144 more starts. DFT relaxed 5 of the proposed structures.", "known_errors": ["Against 9 binding energies of H, O and small molecules on Ru, Rh and Ir, derived from measurements, the mean absolute error was 0.33 eV (29% of the mean size) in rev-vdW-DF2, 0.49 (43%) in r²SCAN+rVV10, 0.33 (29%) in optB88-vdW and 0.29 (25%) in RPBE. In rev-vdW-DF2, all of them were too strong. RPBE's error is mostly that of NH₃ and two alkanes, which it binds too weakly or not at all. In rev-vdW-DF2, 7 differences between them of over 0.2 eV (0.61 on average) were 25% off, and 100% had the right sign. So rev-vdW-DF2 missed our pass mark (0.2 eV and 25%, with differences under 50% off and 85% right in sign). Trends between faces are barely tested. No measured case had a halogen, a precursor or a large ligand, or was on Mo or a compound.", "In all 26 whole reactions that were checked against tabulated enthalpies (of metal halides, carbonyls and RuO₄), all four methods put the way from the gaseous precursor to the film too far uphill, by a mean 1.6 to 1.9 eV a molecule (47% to 57% of the mean size). Their spread doesn't show this error, and how it's shared among the steps is unknown.", "A random 75 early fragments were searched again, about three times as hard and from another seed. In rev-vdW-DF2 that found a state over 0.1 eV lower (3% of a mean formation energy) in 6 of them, by at most 0.8 eV. The larger ones among them had had about 50 to 65 starts on PET-MAD, where later ones have 112."], "first_starts_that_became_something_else_on_PET-MAD": {"Al(CH3)* + CH3*": 11, "Al(CH3)* + CH2* + H*": 1}, "formation_energy_eV": {"reaction": "Al(solid) + 2 CH4(g) → Al(CH3)2* + H2(g)", "rev-vdW-DF2": -0.47, "r²SCAN+rVV10": -0.57, "optB88-vdW": -0.55, "RPBE": 0.43, "range": "1.00 eV, 198% of their mean size (0.10 eV without RPBE)", "signs": "differ, but only by RPBE's"}, "in_rev-vdW-DF2": {"bonded": "Al to 3 Ru; C to 1 Ru", "bonds_to_the_slab_Å": {"Al1–Ru(s)": [2.56, 2.57, 2.57], "C6–Ru(s)": [2.29]}, "own_bonds_Å": {"Al1–C2": 1.96, "C2–H3": 1.1, "C2–H4": 1.1, "C2–H5": 1.1, "Al1–C6": 2.23, "C6–H7": 1.11, "C6–H8": 1.1, "C6–H9": 1.1}, "bader_charge_e": 0.77, "bader_charges_e": {"Al1": 1.93, "C2": -0.71, "H3": 0.01, "H4": 0.01, "H5": 0.01, "C6": -0.53, "H7": 0.03, "H8": 0.02, "H9": 0.02}, "work_function_eV": {"clean": 5.3, "with_it": 4.83}, "d_band_centre_of_the_bonded_atoms_when_clean_eV": -1.46, "largest_move_of_a_slab_atom_Å": 0.12, "wavenumbers_cm-1": "44 64 69 90 111 140 181 197 262 375 508 617 638 669 681 1167 1175 1364 1382 1391 1403 2846 2903 2933 2965 3008 3024", "structure_Å": "Al1 0.00 0.00 2.05; C2 0.53 -0.31 3.90; H3 1.50 -0.84 3.93; H4 0.65 0.64 4.45; H5 -0.21 -0.92 4.44; C6 -1.91 1.11 2.33; H7 -2.86 1.65 2.16; H8 -2.21 0.24 2.95; H9 -1.31 1.80 2.95; Ru(s) -1.45 0.84 0.11; Ru(s) -0.06 -1.56 0.00; Ru(s) 1.33 0.83 0.00"}, "doubts": ["Some of these results are doubtful; see the notes after them."], "notes_on_the_results": {"doubts": ["In DFT 4 of its 5 starts didn't stay whole, and the lowest of those became Al(CH3)* + CH3*, so this minimum may be a high and short-lived one, whose energy is no guide to how strongly the face binds it."]}, "run_times": ["a search for a fragment's poses with the learned potential PET-MAD (73 atoms): 759 s on 16 vCPUs (Intel Xeon).", "relaxations with a learned potential, and not DFT (73 atoms): 22 s on one shared H100.", "rev-vdW-DF2 relaxation of a slab, 6 runs (64 to 73 atoms): 29 to 1,087 s each on 16 vCPUs (AMD EPYC, Intel Xeon).", "rev-vdW-DF2 single point on a slab, with a search for lower electronic states, 3 runs (64 to 73 atoms): 18 to 543 s each on 16 vCPUs (AMD EPYC).", "r²SCAN+rVV10 single point on a slab, with a search for lower electronic states, 2 runs (64 to 73 atoms): 115 to 184 s each on 16 vCPUs (AMD EPYC).", "optB88-vdW single point on a slab, with a search for lower electronic states, 2 runs (64 to 73 atoms): 35 to 69 s each on 16 vCPUs (AMD EPYC, Intel Xeon).", "RPBE single point on a slab, with a search for lower electronic states, 2 runs (64 to 73 atoms): 31 to 68 s each on 16 vCPUs (AMD EPYC, Intel Xeon).", "rev-vdW-DF2 force constants of an adsorbate by finite differences in the DFT code, 2 runs (73 atoms): 361 to 1,238 s each on 16 vCPUs (AMD EPYC, Intel Xeon)."]}